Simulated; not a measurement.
{"formula": "Na4CuPt3O8", "space_group": "C2/m", "property": "magnetic ground state among collinear orders", "method": {"name": "r²SCAN", "program": "dft", "known_error": "On insulators without a U in our tests, it told rightly whether a magnet has a net moment or is an antiferromagnet in 124 of 135, missed measured ordered moments by 0.4 μB on average, and gave an order to 9 of 22 that really have none. Its competing phases and elements may have used any of our builds. Put on one zero, their energies agreed within 0.13 meV per atom in nine of ten, but about one magnetic run in fifty ended in another state."}, "notes": ["The moments are spins alone, and a site's is that within a sphere whose radius is about 0.4 of its atom's shortest bond.", "A label such as O3 counts that element's sites, in the structure's order.", "The values with spin–orbit coupling rest on a further run, with no atom moved and the spins started along c. All the others leave it out.", "r²SCAN binds monovalent Cu in oxides too weakly against divalent Cu and the metal, by about 0.1 eV for each Cu atom in our test against measurement. So it makes Cu₂O unstable against CuO and Cu, though the real one is stable."], "caution": "Some of these results are doubtful; see the notes after them.", "structure": {"cell": {"a": 11.705, "b": 6.067, "c": 5.981, "beta": 116.91}, "sites": [["Na", "2a", 0, 0, 0], ["Na", "2b", 0, 0.5, 0], ["Na", "4f", 0.25, 0.25, 0.5], ["Cu", "2c", 0, 0, 0.5], ["Pt", "2d", 0, 0.5, 0.5], ["Pt", "4e", 0.25, 0.25, 0], ["O", "4i", 0.2128, 0, 0.1828], ["O", "4i", 0.2794, 0, 0.8073], ["O", "8j", 0.0596, 0.2441, 0.7461]], "relaxed_in": "r²SCAN", "starting_structure": "a calculated one from the Alexandria database"}, "values": {"magnetic_order": "antiferromagnetic", "kind_of_order_is_decided_in_this_method": true, "net_moment_μB_per_formula_unit": 0.0, "site_moments_μB": {"Cu": [0.61, -0.61], "O3": [0.08, -0.08]}, "with_spin_orbit": {"sizes_of_spin_moments_μB": {"Cu": 0.61}}, "without_it_on_the_same_k_points": {"sizes_of_spin_moments_μB": {"Cu": 0.61}}, "list_of_orders": [{"order": "the ground state's order (spins opposed in all of the Cu–Cu pairs at 5.98 Å, all at 6.07 Å and half at 6.59 Å)", "energy_meV_per_magnetic_atom": -4.1}, {"order": "spins opposed in none of the Cu–Cu pairs at 5.98 Å, all at 6.07 Å and half at 6.59 Å", "energy_meV_per_magnetic_atom": -3.8}, {"order": "spins opposed in all of the Cu–Cu pairs at 5.98 Å, none at 6.07 Å and all at 6.59 Å", "energy_meV_per_magnetic_atom": -0.3}, {"order": "parallel spins", "energy_meV_per_magnetic_atom": 0}]}, "ground_state": {"method": "r²SCAN", "program": "dft", "energy_above_hull_meV_per_atom": 43}, "notes_on_the_results": {"notes": ["By their coarse meshes of k-points, the list's energies can be several meV off.", "Spins are opposed in all of the Cu–Cu pairs at 5.98 Å and in all at 6.07 Å. The spins form alternating (1 1 −1) layers, 4.3 Å apart.", "This is the lowest state found from seven collinear starts. The list's distances and energies, per Cu, are from rougher runs with fewer k-points, on the structure relaxed from parallel spins. With the full k-points, and relaxed only where that promised a gain, this state lies 4.1 meV per Cu below parallel spins. Relaxing this order promised next to no gain, so its structure is the one to which the parallel start relaxed. The list leaves out further states, from +1.8 up.", "Without a U, the gap in r²SCAN of a compound with moments on an open d shell can be several times too narrow."]}}